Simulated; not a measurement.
{"formula": "Ag5Ga2", "space_group": "C2/c", "property": "plasma frequency and Fermi velocity", "method": {"name": "r²SCAN", "program": "The DFT code and BoltzTraP2 26.3.1", "known_error": "In our tests on 28 metals, its plasma frequencies missed the measured ones by 13% in the median and were mostly too high, most of all in the magnets Fe and FeSn, at 1.7 and 2.6 times the measured."}, "notes": ["BoltzTraP2 interpolated the bands from 15330 irreducible k-points. The sums over the Fermi surface are at 300 K, without spin–orbit coupling. The plasma frequency is Drude's, unscreened. All electrons are taken to have one mean free path λ, which isn't calculated. Correlations that make electrons heavier are left out."], "structure": {"cell": {"a": 12.774, "b": 5.037, "c": 7.391, "beta": 95.05}, "sites": [["Ag", "4e", 0, 0.1865, 0.25], ["Ag", "8f", 0.137, 0.1704, 0.9597], ["Ag", "8f", 0.2159, 0.3369, 0.3199], ["Ga", "8f", 0.0761, 0.3292, 0.6041]], "relaxed_in": "r²SCAN", "starting_structure": "a calculated one from the Alexandria database"}, "values": {"plasma_frequency_eV": 6.32, "rms_fermi_velocity_1e5_m_per_s": 9.94, "resistivity_times_mean_free_path_1e-16_ohm_m2": 12.8, "lowest_plasma_frequency_eV": 6.02, "highest_plasma_frequency_eV": 6.67, "resistivity_times_mean_free_path_along_best_axis_1e-16_ohm_m2": 11.6, "resistivity_times_mean_free_path_along_worst_axis_1e-16_ohm_m2": 13.8}, "ground_state": {"method": "r²SCAN", "program": "dft", "energy_above_hull_meV_per_atom": 24, "magnetic_order": "none"}, "notes_on_the_results": {"notes": ["The plasma frequency is 6.67 eV along a, 6.25 normal to the ab plane and 6.02 along b, with a root mean square of 6.32. On their own k-mesh, these sums have 0.26 states per eV and atom at the Fermi level.", "The resistivity times λ is 11.6 × 10⁻¹⁶ Ω m² along [10−1], 13.3 at 27° from the normal to the ab plane and 13.8 along b, with a harmonic mean of 12.8."]}, "run_times": {"this_property": ["r²SCAN single point with band energies, 41 runs (14 atoms, 225 k-points): from 14 s (bands at 94 k-points) to 54 s (bands at 697 k-points) on 16 vCPUs, summing to 27 min.", "BoltzTraP2, band interpolation and Boltzmann transport, 4 runs (14 atoms): from 9 s (6 bands, 94 irreducible k-points) to 23 s (7 bands, 1,887 irreducible k-points) on 4 vCPUs (Intel Xeon), summing to 56 s.", "BoltzTraP2, band interpolation and Boltzmann transport, 2 runs (14 atoms, 7 bands): 78 s (5,177 irreducible k-points) and 12 min (15,330 irreducible k-points) on 32 vCPUs.", "Together these used 15 vCPU-hours."]}}